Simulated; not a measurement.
{"conductor": "NiSi2 (fluorite)", "space_group": "Fm-3m (225)", "shape": "a free-standing (111) film with both faces ending in Si that, as cut, lies 0.78 Å above the next layer, of Ni", "atoms_in_the_bare_cut's_repeat": "Ni4Si8", "cover_on_the_upper_face": "Cl", "nominal_thickness_nm_at_r²SCAN's_lattice": 1.24, "series": ["The (111) films of NiSi2 (fluorite) with both faces ending in Si that, as cut, lies 0.78 Å above the next layer, of Ni, with Cl on the upper face", "Covers on the 1.24 nm (111) film of NiSi2 (fluorite) with both faces ending in Si that, as cut, lies 0.78 Å above the next layer, of Ni"], "about": "The ballistic conductance counts the channels that are open along the current, with the atoms at rest. It's the most that this perfect periodic structure could pass, with ideal contacts, and isn't a resistivity: a real line conducts far less once it's longer than a mean free path, and roughness can scatter its surface's states most.", "method": "Plane-wave PAW DFT in VASP, in r²SCAN, PBEsol and RPBE, at 450 eV, with the datasets Si, Cl and Ni, about 13 Å of vacuum and no dipole correction. The structure is r²SCAN's, and in PBEsol and RPBE it's scaled evenly to that method's own bulk volume, without being relaxed again. The self-consistent run, which gives the work function, has a Gaussian smearing of 0.06 eV, and k-points that span 60 Å or more. In its fixed potential we took the bands and their slopes at 613 k-points in r²SCAN, on a mesh that is 3 times as fine near the Fermi level. Our own script then continued each level linearly across its cell of that mesh, found the chemical potential at 300 K, and averaged the number of open channels over the electrons' energies. The bulk's values are calculated likewise, along the same direction. The nominal thickness is that of a layer that holds the conductor's atoms at the bulk's mean volume for an atom. The adsorption energy is over the bare film and half of a molecule of Cl2, at 0 K and with no zero-point energy, so a negative one binds. 1 fΩ m² is 10⁻¹⁵ Ω m², and one quantum is 77.5 µS.", "structure_found_by": "It's a flat cut through the crystal. It keeps r²SCAN's bulk lattice along its plane, in the shortest repeat. PBEsol relaxed all its atoms, both as cut and from a shaken start with no symmetry. The shaken one ended no lower, to within 5 meV, so r²SCAN then relaxed the other. Longer repeats and other packings weren't searched, so it needn't be the lowest form, and a real film might reconstruct or break up. One Cl atom in each repeat was then set on the upper face at 6 places in turn, and the whole film was shaken and relaxed in PBEsol. Those ended up to 0.01 eV apart, and r²SCAN relaxed the lowest, in any symmetry that it nearly had and that cost it no energy. Other coverages, other orders and starts beneath the face weren't tried. The cover has one atom in each repeat of the bare film, or 8.0 per nm². It's perfectly ordered, so it changes the bands but scatters nothing. Its atoms lie 3.8 Å apart, in rows that are 3.3 Å apart and run at 60° to [10-1] and 30° to [1-21]. r²SCAN's relaxation has 0.1 eV of smearing, and k-points that span 40 Å or more. With those it also tried a start with parallel moments and one with mixed signs. No moment of 0.1 μB stayed that lowers the cell by 3 meV, so the final runs start with no spin.", "tests": "Our sums gave free electrons' exact conductance within 1% in one, two and three dimensions, but they can miscount at a node or a small gap, usually upwards, unless the mesh there is very fine. Several metals' bulk conductances are within about 1% of those that a second code, our DFT code, gave by another method, and CoSi's and CuAl2's within 3%. A finer mesh moved most tested bulks' by at most about 1%. In seven films, of Cu, Ru, Mo, NiAl, MoP, CoSi and NbAs, a cutoff of 600 eV, 5 Å more vacuum, denser k-points or a finer mesh for the bands moved r²SCAN's conductance by at most 1.1%, its excess energy by 0.4% and its work function by 0.03 eV (0.7%). ", "lab_check": "The conductance hasn't been checked against measurements. The work functions missed our check, on 24 clean faces of ten elements, in films of 1.5 nm or more, against Derry, Kern and Worth's recommended values (as arXiv:1902.07811 quotes them). On average r²SCAN's were 0.28 eV (5.9%) off, PBEsol's 0.20 eV (4.2%) and RPBE's 0.41 eV (8.7%), mostly too low, where our mark was 5%. Their changes between faces were 38 to 43% off, against a mark of 35%, though about 89% had the right sign.", "results": {"r²SCAN": {"ballistic_conductance_along": {"[10-1]": {"in_quanta_of_2e2_over_h_per_nm_of_width": 7.24, "per_area_of_the_cross_section_per_fOhm_m2": 0.451, "the_bulk's_per_fOhm_m2": 0.551, "over_the_bulk's": 0.818, "over_the_bare_film's": 0.921, "quanta_with_the_chemical_potential_shifted_by_eV": {"-0.2": 7.81, "-0.1": 7.59, "+0.1": 7.42, "+0.2": 8.05}, "conductivity_over_the_bulk's_if_all_states_had_one_lifetime": 0.801}, "[1-21]": {"in_quanta_of_2e2_over_h_per_nm_of_width": 7.29, "per_area_of_the_cross_section_per_fOhm_m2": 0.455, "the_bulk's_per_fOhm_m2": 0.572, "over_the_bulk's": 0.795, "over_the_bare_film's": 0.907, "quanta_with_the_chemical_potential_shifted_by_eV": {"-0.2": 7.9, "-0.1": 7.67, "+0.1": 7.4, "+0.2": 7.93}, "conductivity_over_the_bulk's_if_all_states_had_one_lifetime": 0.801}}, "density_of_states_at_the_chemical_potential_per_eV_and_atom_of_the_conductor": 0.204, "the_bulk's_density_of_states": 0.272, "mean_of_the_two_faces'_work_functions_eV": 5.08, "adsorption_energy_eV_per_atom": -2.08}, "PBEsol": {"lengths_scaled_by": 1.0016, "ballistic_conductance_along": {"[10-1]": {"in_quanta_of_2e2_over_h_per_nm_of_width": 7.43, "per_area_of_the_cross_section_per_fOhm_m2": 0.462, "the_bulk's_per_fOhm_m2": 0.584, "over_the_bulk's": 0.792, "over_the_bare_film's": 0.853, "quanta_with_the_chemical_potential_shifted_by_eV": {"-0.2": 8.1, "-0.1": 7.91, "+0.1": 8.22, "+0.2": 8.57}, "conductivity_over_the_bulk's_if_all_states_had_one_lifetime": 0.707}, "[1-21]": {"in_quanta_of_2e2_over_h_per_nm_of_width": 7.41, "per_area_of_the_cross_section_per_fOhm_m2": 0.461, "the_bulk's_per_fOhm_m2": 0.608, "over_the_bulk's": 0.758, "over_the_bare_film's": 0.835, "quanta_with_the_chemical_potential_shifted_by_eV": {"-0.2": 8.19, "-0.1": 7.96, "+0.1": 8.14, "+0.2": 8.44}, "conductivity_over_the_bulk's_if_all_states_had_one_lifetime": 0.707}}, "density_of_states_at_the_chemical_potential_per_eV_and_atom_of_the_conductor": 0.256, "the_bulk's_density_of_states": 0.29, "mean_of_the_two_faces'_work_functions_eV": 5.01, "adsorption_energy_eV_per_atom": -1.92}, "RPBE": {"lengths_scaled_by": 1.0172, "ballistic_conductance_along": {"[10-1]": {"in_quanta_of_2e2_over_h_per_nm_of_width": 7.66, "per_area_of_the_cross_section_per_fOhm_m2": 0.469, "the_bulk's_per_fOhm_m2": 0.595, "over_the_bulk's": 0.788, "over_the_bare_film's": 0.832, "quanta_with_the_chemical_potential_shifted_by_eV": {"-0.2": 7.78, "-0.1": 7.43, "+0.1": 8.49, "+0.2": 8.63}, "conductivity_over_the_bulk's_if_all_states_had_one_lifetime": 0.658}, "[1-21]": {"in_quanta_of_2e2_over_h_per_nm_of_width": 7.65, "per_area_of_the_cross_section_per_fOhm_m2": 0.469, "the_bulk's_per_fOhm_m2": 0.62, "over_the_bulk's": 0.755, "over_the_bare_film's": 0.82, "quanta_with_the_chemical_potential_shifted_by_eV": {"-0.2": 7.88, "-0.1": 7.51, "+0.1": 8.37, "+0.2": 8.51}, "conductivity_over_the_bulk's_if_all_states_had_one_lifetime": 0.658}}, "density_of_states_at_the_chemical_potential_per_eV_and_atom_of_the_conductor": 0.284, "the_bulk's_density_of_states": 0.3, "mean_of_the_two_faces'_work_functions_eV": 4.98, "adsorption_energy_eV_per_atom": -1.7}}, "agreement_on_the_conductance_per_area": {"[10-1]": {"range_across_methods_as_percent_of_their_mean": 4, "it_is": "below the bulk's in every method"}, "[1-21]": {"range_across_methods_as_percent_of_their_mean": 3, "it_is": "below the bulk's in every method"}}, "inside_the_film": {"about": "In r²SCAN. The shares of the conductance along [10-1] weigh each state by its projections on the atoms' spheres, which favour d orbitals.", "layers": 12, "spacings_of_the_top_layers_in_the_bulk_and_here_A": [[0.777, 0.889], [0.777, 0.524], [1.554, 1.696]], "the_cover": {"atoms_per_nm2": 8.0, "height_over_the_conductor's_highest_atom_A": 2.05, "bonds_within_1.25_times_its_shortest_A": {"Si": [2.05]}, "percent_of_the_conductance": 3.0}, "percent_of_the_conductance_by_layer_from_the_top": [["Si", 4.5], ["Ni", 14.7], ["Si", 3.4], ["Si", 3.9], ["Ni", 14.1], ["Si", 3.1], ["Si", 4.8], ["Ni", 12.8], ["Si", 3.8], ["Si", 3.3], ["Ni", 19.6], ["Si", 9.1]]}, "structure_in_r²SCAN": {"repeat_A": [[3.8064, 0.0, 0.0], [1.9032, 3.2965, 0.0]], "currents'_directions": {"[10-1]": [1.0, 0.0, 0.0], "[1-21]": [0.0, -1.0, 0.0]}, "atoms_A": [["Si", 3.949, 2.113, 7.529], ["Ni", 2.046, 1.015, 8.238], ["Si", 0.143, -0.084, 8.912], ["Si", 2.046, 1.015, 10.516], ["Ni", 0.143, -0.084, 11.283], ["Si", 3.949, 2.113, 12.034], ["Si", 0.143, -0.084, 13.628], ["Ni", 3.949, 2.113, 14.334], ["Si", 2.046, 1.015, 15.113], ["Si", 3.949, 2.113, 16.81], ["Ni", 2.046, 1.015, 17.334], ["Si", 0.143, -0.084, 18.222], ["Cl", 5.853, 3.212, 20.274]]}, "run_times": ["r²SCAN relaxation of a bulk crystal, in VASP, 2 runs (3 atoms): 15 to 37 s each on 16 vCPUs (Intel Xeon).", "r²SCAN bands of a bulk crystal, in VASP (3 atoms): 272 s on 32 vCPUs (AMD EPYC).", "PBEsol relaxation of a bulk crystal, in VASP, 2 runs (3 atoms): 10 to 131 s each on 16 vCPUs (AMD EPYC, Intel Xeon).", "PBEsol bands of a bulk crystal, in VASP (3 atoms): 109 s on 32 vCPUs (AMD EPYC).", "RPBE relaxation of a bulk crystal, in VASP, 2 runs (3 atoms): 12 to 18 s each on 16 vCPUs (AMD EPYC).", "RPBE bands of a bulk crystal, in VASP (3 atoms): 127 s on 32 vCPUs (AMD EPYC).", "PBEsol relaxation of a film, in VASP, 9 runs (12 to 13 atoms): 52 to 1,541 s each on 16 vCPUs (AMD EPYC).", "r²SCAN relaxation of a film, in VASP, 2 runs (12 to 13 atoms): 472 to 715 s each on 16 vCPUs (AMD EPYC).", "r²SCAN single point of a film, in VASP, 5 runs (12 to 13 atoms): 175 to 526 s each on 16 vCPUs (AMD EPYC).", "r²SCAN bands of a film, in VASP, 2 runs (12 to 13 atoms): 2,722 to 2,877 s each on 16 vCPUs (AMD EPYC).", "r²SCAN single point of a bulk crystal, in VASP (3 atoms): 130 s on 16 vCPUs (AMD EPYC).", "PBEsol bands of a film, in VASP, 2 runs (12 to 13 atoms): 1,003 to 1,479 s each on 16 vCPUs (AMD EPYC).", "PBEsol single point of a bulk crystal, in VASP (3 atoms): 58 s on 16 vCPUs (AMD EPYC).", "RPBE bands of a film, in VASP, 2 runs (12 to 13 atoms): 1,250 to 2,047 s each on 16 vCPUs (AMD EPYC, Intel Xeon).", "RPBE single point of a bulk crystal, in VASP (3 atoms): 33 s on 16 vCPUs (Intel Xeon).", "PBEsol relaxation of a film, in VASP, which ended unfinished, 3 runs (13 atoms): 1,427 to 1,790 s each on 16 vCPUs (AMD EPYC).", "r²SCAN relaxation of a molecule, in VASP, 2 runs (2 atoms): 20 to 36 s each on 16 vCPUs (Intel Xeon).", "r²SCAN single point of a molecule, in VASP (2 atoms): 18 s on 16 vCPUs (AMD EPYC).", "PBEsol single point of a film, in VASP (12 atoms): 100 s on 16 vCPUs (AMD EPYC).", "PBEsol relaxation of a molecule, in VASP, 2 runs (2 atoms): 10 to 11 s each on 16 vCPUs (Intel Xeon).", "PBEsol single point of a molecule, in VASP (2 atoms): 6 s on 16 vCPUs (Intel Xeon).", "RPBE single point of a film, in VASP (12 atoms): 106 s on 16 vCPUs (Intel Xeon).", "RPBE relaxation of a molecule, in VASP, 2 runs (2 atoms): 8 to 14 s each on 16 vCPUs (AMD EPYC).", "RPBE single point of a molecule, in VASP (2 atoms): 9 s on 16 vCPUs (AMD EPYC)."]}